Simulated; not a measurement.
{"formula": "CaB5O8(OH)·H2O", "space_group": "P2_1/c", "property": "point defect", "of": {"defect": "F on O's site", "site": ["O", "4e", 0.2149, 0.0718, 0.0677]}, "method": {"name": "HSE06 supercell at one k-point, with the atoms held where r²SCAN+rVV10 left them after a search in PBEsol, and corrected for its size", "program": "VASP 6.6.1, with our DFT code for the band gap and the permittivities, and pydefect 0.10.1 for the correction"}, "notes": ["Charges from +1 to −1 were calculated, in a supercell of 228 atoms whose images lie 11.2 Å apart. There, at one mean-value k-point, away from Γ, VASP relaxed 14 defect structures with PBEsol, and then, with r²SCAN+rVV10, the best at each charge that the defect held. A relaxation stops, often at its first step in the second functional, once it is predicted to gain under 4 meV more in the first or 8 meV in the second, and that gain is counted. One that runs out of steps may have up to 50 meV left. The size correction (after Kumagai and Oba) uses a static permittivity of 6.0 to 8.0 by axis. Of three sites it is on the one that is lowest at a charge of +1, by 0.06 and 1.82 eV in PBEsol. Its other charges were started only there, and on another site its levels may differ. Of the ten sites that O has, only three were calculated.", "Only the nearest neighbours are listed, so longer bonds may be left out.", "The remaining notes are on the crystal's structure and ground state.", "The gap in r²SCAN+rVV10 is typically 20 to 30% too narrow, by our tests."], "caution": "Some of these results are doubtful; see the notes after them.", "values": {"host_band_gap_eV": 7.33, "stable_charges": [1, -1], "transition_levels": [{"charges": "+1/-1", "above_valence_band_eV": 3.94, "below_conduction_band_eV": 3.39}]}, "structure": {"cell": {"a": 6.511, "b": 19.355, "c": 6.513, "beta": 119.4}, "sites": [["Ca", "4e", 0.1813, 0.1933, 0.0414], ["H", "4e", 0.1213, 0.0391, -0.0542], ["H", "4e", 0.1764, 0.5426, 0.093], ["H", "4e", 0.374, 0.0519, 0.1571], ["B", "4e", 0.0872, 0.155, 0.551], ["B", "4e", 0.2222, 0.6841, 0.3487], ["B", "4e", 0.3229, 0.6716, 0.0417], ["B", "4e", 0.3239, 0.0491, 0.6478], ["B", "4e", 0.4866, 0.6599, 0.7685], ["O", "4e", 0.0099, 0.1912, 0.3204], ["O", "4e", 0.0921, 0.6659, 0.8764], ["O", "4e", 0.1082, 0.0813, 0.5249], ["O", "4e", 0.2149, 0.0718, 0.0677], ["O", "4e", 0.2724, 0.6905, 0.5745], ["O", "4e", 0.3, 0.1884, 0.7257], ["O", "4e", 0.3337, 0.5217, 0.1632], ["O", "4e", 0.3902, 0.6721, 0.282], ["O", "4e", 0.4733, 0.5855, 0.7393], ["O", "4e", 0.5023, 0.6781, 0.9968]], "relaxed_in": "r²SCAN+rVV10", "starting_structure": "a measured one from the Crystallography Open Database"}, "ground_state": {"method": "r²SCAN+rVV10", "program": "our DFT code", "energy_above_hull_meV_per_atom": 8, "magnetic_order": "none"}, "notes_on_the_results": {"notes": ["VASP then ran HSE06 on three of the defect's structures and on the perfect cell, with the atoms held. Those are the states that were stable in r²SCAN or might become so, and the hybrid hasn't tested any other charge. The valence-band top is the perfect cell's highest level, moved by r²SCAN's step from its k-point to the true top, and the gap of 7.3 eV is HSE06's by our DFT code.", "As the Fermi level rises through the gap, the defect's charge goes from +1 to −1. (+1/−1) lies 3.94 eV above the valence-band top and 3.39 eV below the conduction-band bottom. It takes more than one electron at once (negative U), and there the charge 0 lies 2.19 eV higher.", "Counting from the valence-band top, the study from r²SCAN+rVV10's energies, in the same gap, has (+1/−1) at 3.81 eV.", "At a charge of +1, it has 1 H at 1.02 Å, where O had 2 H at 0.97 Å (of which 1 H is now 1.79 Å away), and lies 0.4 Å off the site, and 2 H atoms have moved 1.0 Å off their sites. At a charge of −1, it has 1 B at 1.54 Å and 1 Ca at 2.32 Å, where O had 2 H at 0.97 Å and 1 Ca at 2.36 Å (of which 2 H are now 2.48 to 2.74 Å away), and lies 1.5 Å off the site, and one H atom has moved 1.6 Å off its site.", "HSE06 often makes so wide a gap too narrow, by a few tenths of an eV or, in the widest, by over 2 eV, so levels may lie further from one edge or both than is given, and one just inside the true gap may be missed."], "on_the_method": {"known_error": "Twenty donors' levels were 0.13 eV from measured ones on average, but the eight deeper than 0.1 eV were 0.3 off and the worst 1.2."}}, "run_times": {"this_property": ["Our DFT code, r²SCAN single point, 2 runs (76 atoms): 13 s (12 k-points) and 36 s (72 k-points) on 16 vCPUs (AMD EPYC).", "Our DFT code, r²SCAN single point with band energies, 4 runs (76 atoms): from 15 s (12 k-points, bands at 10 k-points) to 41 s (12 k-points, bands at 54 k-points) on 16 vCPUs (AMD EPYC), summing to 97 s.", "Our DFT code, HSE06 single point with band energies (76 atoms, 9 k-points, bands at 1 k-point): 2.4 min on 32 vCPUs (AMD EPYC).", "Our DFT code, r²SCAN DFPT Γ-point phonons, permittivity and Born charges with their ground state (76 atoms, 12 k-points, further k-points of its own for the field's response): 4.3 min on 16 vCPUs (AMD EPYC).", "pydefect, finite-size charge corrections, 15 runs: 2 to 5 s each on 4 vCPUs, summing to 42 s.", "Its runs, timed or not, include those on the perfect crystal, and the semilocal search for the defect's structures."]}}